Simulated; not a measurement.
{"formula": "Sr2V2O7", "space_group": "P-1", "property": "band gap", "method": {"name": "HSE06, without phonons or spin–orbit coupling, but for the values that name the coupling", "program": "dft", "known_error": "In our tests on 35 oxides of early transition metals to which it gave over 4 eV, HSE06's gap was always wider than the measured one, mostly an edge of absorption, by 1.0 eV on average."}, "notes": ["HSE06's band edges were sought on its k-mesh, at points where the ground state's bands lie at or near their edges, and where its own levels pointed to a narrower gap. So a place that symmetry doesn't fix is usually taken from those bands, and is only rough.", "Coordinates of k are in the reciprocal axes of the conventional cell."], "structure": {"cell": {"a": 7.051, "b": 7.098, "c": 12.981, "alpha": 99.21, "beta": 93.59, "gamma": 90.84}, "sites": [["Sr", "2i", 0.0751, 0.3419, 0.3444], ["Sr", "2i", 0.2469, 0.7335, 0.1536], ["Sr", "2i", 0.329, 0.2857, 0.6389], ["Sr", "2i", 0.3656, 0.874, 0.862], ["V", "2i", 0.1581, 0.8188, 0.4172], ["V", "2i", 0.1649, 0.196, 0.0891], ["V", "2i", 0.2205, 0.3987, 0.8909], ["V", "2i", 0.4453, 0.802, 0.6132], ["O", "2i", 0.0088, 0.3266, 0.5455], ["O", "2i", 0.0075, 0.8715, 0.8407], ["O", "2i", 0.0495, 0.9711, 0.3505], ["O", "2i", 0.0732, 0.2826, 0.9722], ["O", "2i", 0.0742, 0.4341, 0.7887], ["O", "2i", 0.3004, 0.6747, 0.3405], ["O", "2i", 0.3013, 0.3628, 0.1651], ["O", "2i", 0.3025, 0.6585, 0.6705], ["O", "2i", 0.3042, 0.9362, 0.5304], ["O", "2i", 0.3089, 0.0091, 0.0534], ["O", "2i", 0.3132, 0.6032, 0.9575], ["O", "2i", 0.3842, 0.3183, 0.4508], ["O", "2i", 0.3914, 0.2525, 0.8405], ["O", "2i", 0.4587, 0.034, 0.2901]], "relaxed_in": "r²SCAN", "starting_structure": "a calculated one from the Materials Project"}, "values": {"band_gap_eV": 5.06, "gap_type": "indirect", "valence_top_at": "zone-boundary point k = (0, 0.5, −0.5)", "conduction_bottom_at": "zone-boundary point k = (0.5, 0, −0.5)", "least_direct_gap_eV": 5.1, "least_direct_gap_at": "near k = (−0.11, 0.24, 0.11)", "band_gap_with_spin_orbit_eV": 5.06}, "measured": ["Measured: band gap 2.97 eV (powder, UV-visible absorption edge)."], "ground_state": {"method": "r²SCAN", "program": "dft", "energy_above_hull_meV_per_atom": 0, "band_gap_eV": 3.82, "magnetic_order": "none"}, "notes_on_the_results": {"notes": ["Spin–orbit coupling doesn't change the gap in r²SCAN on this structure, and so is taken not to change HSE06's."]}, "run_times": {"this_property": ["HSE06 single point with band energies (44 atoms, 12 k-points, bands at 4 k-points): 2.8 min on 32 vCPUs (AMD EPYC).", "r²SCAN+SOC single point with band energies (44 atoms, 18 k-points, with a search for the band edges): 2.3 h on 16 vCPUs (Intel Xeon).", "Together these used 38 vCPU-hours.", "Of these, the runs added for a study of the band edges with spin–orbit coupling used 36 vCPU-hours."]}}